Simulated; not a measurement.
{"formula": "Ca2RhIrSn4", "space_group": "Amm2", "property": "plasma frequency and Fermi velocity", "method": {"name": "r²SCAN", "program": "The DFT code and BoltzTraP2 26.3.1", "known_error": "In our tests on 28 metals, its plasma frequencies missed the measured ones by 13% in the median and were mostly too high, most of all in the magnets Fe and FeSn, at 1.7 and 2.6 times the measured."}, "notes": ["BoltzTraP2 interpolated the bands from 505 irreducible k-points. The sums over the Fermi surface are at 300 K, without spin–orbit coupling. The plasma frequency is Drude's, unscreened. All electrons are taken to have one mean free path λ, which isn't calculated. Correlations that make electrons heavier are left out."], "structure": {"cell": {"a": 7.526, "b": 4.344, "c": 10.875}, "sites": [["Ca", "2a", 0, 0, 0], ["Ca", "2b", 0.5, 0, 0.1338], ["Rh", "2a", 0, 0, 0.2771], ["Ir", "2b", 0.5, 0, 0.8555], ["Sn", "4c", 0.2021, 0, 0.7107], ["Sn", "4c", 0.2963, 0, 0.4202]], "relaxed_in": "r²SCAN", "starting_structure": "a calculated one from the Open Quantum Materials Database"}, "values": {"plasma_frequency_eV": 3.98, "rms_fermi_velocity_1e5_m_per_s": 6.29, "resistivity_times_mean_free_path_1e-16_ohm_m2": 20.8, "lowest_plasma_frequency_eV": 3.46, "highest_plasma_frequency_eV": 4.68, "resistivity_times_mean_free_path_along_best_axis_1e-16_ohm_m2": 15.3, "resistivity_times_mean_free_path_along_worst_axis_1e-16_ohm_m2": 26.8}, "ground_state": {"method": "r²SCAN", "program": "dft", "energy_above_hull_meV_per_atom": 2, "magnetic_order": "none"}, "notes_on_the_results": {"notes": ["The plasma frequency is 4.68 eV along b, 3.70 along a and 3.46 along c, with a root mean square of 3.98. On their own k-mesh, these sums have 0.34 states per eV and atom at the Fermi level.", "The resistivity times λ is 15.3 × 10⁻¹⁶ Ω m² along b, 23.8 along a and 26.8 along c, with a harmonic mean of 20.8."]}, "run_times": {"this_property": ["r²SCAN single point with band energies (8 atoms, 240 k-points, bands at 90 k-points): 41 s on 4 vCPUs (AMD EPYC).", "r²SCAN single point with band energies, 4 runs (8 atoms, 240 k-points): from 25 s (bands at 228 k-points) to 31 s (bands at 505 k-points) on 16 vCPUs (AMD EPYC), summing to 1.9 min.", "BoltzTraP2, band interpolation and Boltzmann transport, 3 runs (8 atoms, 5 bands): from 5 s (90 irreducible k-points) to 7 s (505 irreducible k-points) on 4 vCPUs (Intel Xeon), summing to 18 s.", "Together these used 34 vCPU-minutes."]}}